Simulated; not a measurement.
{"formula": "Zr5GeSb3", "space_group": "P6_3/mcm", "property": "relaxed structure and formation energy", "method": {"name": "r²SCAN", "program": "dft", "known_error": "On compounds other than oxides and halides in our tests, it missed measured formation enthalpies by 0.06 eV per atom and volumes by 1.6% on average. Its competing phases and elements may have used one too. Put on one zero, their energies agreed within 0.13 meV per atom in nine of ten, but about one magnetic run in fifty ended in another state."}, "notes": ["A learned potential took the relaxation's first steps, and DFT finished it. No distortion of lower symmetry was looked for, except any that an order of spins or orbitals brings, so the crystal may be unstable against one.", "The values with spin–orbit coupling rest on a further run, with no atom moved. All the others leave it out.", "The hull is built from a list of measured and predicted phases of these elements, in the same method. Most of those were relaxed by a learned potential and then loosely by DFT, which in a few left the potential's cell as it was.", "In our tests the cohesive energies of 22 transition metals missed by 0.4 eV per atom on average, and a compound carries its elements' errors in proportion.", "The states at the Fermi level are averaged over about 0.1 eV.", "A label such as Zr1 counts that element's sites, in the structure's order.", "The formation energy is relative to ω-Zr (lower in r²SCAN than its usual form), diamond Ge and rhombohedral Sb.", "Our list of phases has no other structure of this formula, so none was compared."], "structure": {"cell": {"a": 8.666, "c": 5.867}, "sites": [["Zr", "4d", "1/3", "2/3", 0], ["Zr", "6g", 0.2643, 0, 0.25], ["Ge", "2b", 0, 0, 0], ["Sb", "6g", 0.6057, 0, 0.25]], "relaxed_in": "r²SCAN", "before_relaxation": {"source": "a calculated one from the Materials Project", "space_group": "P6_3/mcm", "cell": {"a": 8.661, "c": 5.877}, "sites": [["Zr", "4d", "1/3", "2/3", 0], ["Zr", "6g", 0.2639, 0, 0.25], ["Ge", "2b", 0, 0, 0], ["Sb", "6g", 0.6058, 0, 0.25]]}}, "values": {"formation_energy_eV_per_atom": -0.893, "energy_above_hull_meV_per_atom": 0, "cohesive_energy_eV_per_atom": 5.33, "band_gap_eV": 0.0, "states_at_fermi_level_per_eV_per_atom": 0.49, "unenhanced_sommerfeld_coefficient_mJ_per_K2_per_mol_of_atoms": 1.15, "density_g_per_cm3": 7.78, "volume_Å3_per_atom": 21.2, "magnetic_order": "none", "formation_energy_with_spin_orbit_eV_per_atom": -0.893, "band_gap_with_spin_orbit_eV": 0.0, "states_at_fermi_level_with_spin_orbit_per_eV_per_atom": 0.5, "dimensions_of_bonding": 3, "is_polar": false, "nearest_neighbours_Å": {"Zr–Ge": 2.72, "Zr–Zr": 2.93, "Zr–Sb": 2.96}, "neighbours": {"Zr1": "8 Zr (2 at 2.93 and 6 at 3.55 Å) and 6 Sb at 3.04 Å", "Zr2": "2 Ge at 2.72 Å, 5 Sb (1 at 2.96, 2 at 3.02 and 2 at 3.14 Å) and 8 Zr (4 at 3.55 and 4 at 3.72 Å)", "Ge": "6 Zr at 2.72 Å and 2 Ge at 2.93 Å", "Sb": "9 Zr at 2.96 to 3.14 Å and 2 Sb at 3.46 Å"}, "shortest_distances_of_other_pairs_Å": {"Ge–Sb": 3.72}, "lowest_mixture_of_other_formulas": [{"formula": "Zr5Ge2Sb2", "space_group": "Cmce", "share_of_atoms": 0.4, "formation_energy_eV_per_atom": -0.899, "structure_is_from": "Alexandria"}, {"formula": "Zr10GeSb6", "space_group": "P-31m", "share_of_atoms": 0.378, "formation_energy_eV_per_atom": -0.876, "structure_is_by_analogy": true}, {"formula": "ZrSb", "space_group": "Cmcm", "share_of_atoms": 0.222, "formation_energy_eV_per_atom": -0.814, "structure_is_from": "the Materials Project"}], "energy_above_that_mixture_meV_per_atom": -21}, "notes_on_the_results": {"notes": ["The relaxed crystal is itself among the listed phases, one from the Materials Project, and the Materials Project or the COD lists a sample in its space group.", "No lower state came from starting with parallel or opposed spins."]}, "run_times": {"relaxation_and_ground_state": ["r²SCAN single point, 6 runs (18 atoms): from 13 s (96 k-points, light settings) to 39 s (96 k-points, spin-polarised, light settings) on 4 vCPUs (AMD EPYC), summing to 2.3 min.", "r²SCAN single point, 5 runs: from 11 s (18 atoms, 324 k-points) to 35 s (36 atoms, 48 k-points, spin-polarised, light settings) on 16 vCPUs (AMD EPYC), summing to 1.8 min.", "r²SCAN relaxation (18 atoms, 175 k-points, 4 steps): 12 s on 16 vCPUs (AMD EPYC).", "r²SCAN single point with band energies (18 atoms, 175 k-points, bands at 78 k-points): 16 s on 16 vCPUs (AMD EPYC).", "r²SCAN single point with density of states (18 atoms, 80 k-points, 640-point k-mesh for the density of states): 12 s on 16 vCPUs (AMD EPYC).", "r²SCAN+SOC single point with density of states (18 atoms, 80 k-points, 640-point k-mesh for the density of states): 53 s on 16 vCPUs (AMD EPYC).", "Together these used 62 vCPU-minutes."]}}